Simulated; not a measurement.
{"formula": "Ba4CaSe5", "space_group": "R-3m", "property": "spin–orbit splittings at the band edges", "method": {"name": "r²SCAN with spin–orbit coupling", "program": "dft", "known_error": "In our tests on 11 semiconductors with no atom heavier than tellurium, r²SCAN's split-off energies were typically 5% under the measured ones (in Carrier and Wei, arXiv:cond-mat/0403409), while its gaps are usually too narrow, and its spin splittings have had only one test against measurement (Sakano et al., arXiv:1205.3005)."}, "notes": ["The bands, and so the gap, were made self-consistent with spin–orbit coupling, with no atom moved.", "The crystal has an inversion, which with time reversal keeps every level twofold, so no band's spins are split.", "Coordinates of k are in the reciprocal axes of the conventional cell.", "The remaining notes are on the crystal's structure and ground state.", "The gap in r²SCAN+rVV10 is typically 20 to 30% too narrow, by our tests."], "structure": {"cell": {"a": 4.571, "c": 56.197}, "sites": [["Ba", "6c", 0, 0, 0.2013], ["Ba", "6c", 0, 0, 0.396], ["Ca", "3a", 0, 0, 0], ["Se", "3b", 0, 0, 0.5], ["Se", "6c", 0, 0, 0.0974], ["Se", "6c", 0, 0, 0.3053]], "relaxed_in": "r²SCAN+rVV10", "starting_structure": "a calculated one from the Alexandria database"}, "values": {"r²SCAN_gap_without_the_coupling_eV": 2.27, "r²SCAN_gap_with_the_coupling_eV": 2.16, "valence_top_at": "Γ", "conduction_bottom_at": "zone-boundary point k = (0, 0.5, 1)", "valence_split_off_energy_eV": 0.4, "valence_spin_splitting_meV": 0, "valence_spin_splitting_coefficient_α_eV_Å": 0, "conduction_spin_splitting_meV": 0, "conduction_spin_splitting_coefficient_α_eV_Å": 0}, "ground_state": {"method": "r²SCAN+rVV10", "program": "dft", "energy_above_hull_meV_per_atom": 27, "magnetic_order": "none"}, "notes_on_the_results": {"notes": ["Without the coupling, the valence edge at Γ has three levels within 77 meV. With it, the second pair of levels there lies 54 meV lower than the first, and the third 429 meV lower. That fits one threefold level which the crystal field has split, with a split-off energy of 397 meV, though the levels' orbitals weren't examined.", "Without the coupling, the conduction edge isn't a threefold level that lies clear of the other bands, so it gets no split-off energy."]}, "run_times": {"this_property": ["r²SCAN single point, 2 runs (10 atoms): 6 s (25 k-points) and 10 s (128 k-points) on 4 vCPUs (AMD EPYC).", "r²SCAN single point with band energies, 2 runs (10 atoms, 25 k-points): 7 s (bands at 9 k-points) and 11 s (bands at 35 k-points) on 4 vCPUs (AMD EPYC).", "r²SCAN+SOC single point with band energies (10 atoms, 25 k-points, with a search for the band edges over many further k-points): 19 s on 16 vCPUs (AMD EPYC).", "Together these used 7.3 vCPU-minutes."]}}